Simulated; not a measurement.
{"formula": "HgGa2Se4", "space_group": "I-4", "property": "relaxed structure and ground state", "method": {"name": "r²SCAN+D3", "program": "dft", "in_general": "The crystal is relaxed with density functional theory in a plane-wave PAW code, using r²SCAN+D3, with spin. That is r²SCAN, a meta-GGA functional, with the D3(BJ) correction for dispersion forces. DFT starts from a learned potential's guess (PET-MAD or PET-OMat) where that lies near the starting structure, and from the starting structure too where the guess goes far. A few collinear magnetic orders are tried wherever a moment survives, and the relaxation keeps the starting symmetry unless such an order lowers it. All this is at 0 K, for perfectly ordered crystals, without zero-point energy, spin–orbit coupling or a Hubbard U. D3 adds an attraction between pairs of atoms, whose strength goes by their elements and their numbers of neighbours. It is used with Becke–Johnson damping and without its three-body term. D4 has one, but its pair terms differ too, since they depend on charges and have other fitted numbers. In the binding between layers, chains or molecules, that difference outweighed the triples in about half of 38 crystals that we compared. For some elements the pairs' strength can change abruptly with the number of neighbours, which put steps of up to 75 meV per atom in the energies of their measured crystals as we scaled the cells. Such steps turned up with Cr, Mn, Fe, Co, Ni, Ge, Mo, Tc, Ru, Pd, In, Sn, W, Re, Tl and Pb, though seldom with some of them."}, "structure": {"cell": {"a": 5.761, "c": 10.778}, "sites": [["Hg", "2a", 0, 0, 0], ["Ga", "2b", 0, 0, 0.5], ["Ga", "2c", 0, 0.5, 0.25], ["Se", "8g", 0.2232, 0.2391, 0.6398]], "relaxed_in": "r²SCAN+D3", "starting_structure": "a calculated one from the Materials Project", "before_relaxation": {"space_group": "I-4", "cell": {"a": 5.803, "c": 10.873}, "sites": [["Hg", "2a", 0, 0, 0], ["Ga", "2b", 0, 0, 0.5], ["Ga", "2c", 0, 0.5, 0.25], ["Se", "8g", 0.225, 0.237, 0.6388]]}}, "values": {"volume_Å3_per_atom": 25.55, "density_g_per_cm3": 6.09, "formation_energy_eV_per_atom": -0.604, "band_gap_eV": 1.44, "least_direct_gap_eV": 1.44, "magnetic_order": "none"}, "notes_on_the_results": {"notes": ["Relaxed HgGa₂Se₄: space group I-4, 7 atoms in the primitive cell, 25.55 Å³ per atom, 6.09 g/cm³", "Neighbours: Hg has 4 Se at 2.66 Å [HgSe₄ tetrahedron]. Ga1 has 4 Se at 2.41 Å [GaSe₄ tetrahedron, angles 103 to 113°]. Ga2 has 4 Se at 2.42 Å [GaSe₄ tetrahedron, angles 104 to 121°]. Se has 2 Ga at 2.41 and 2.42 Å and 1 Hg at 2.66 Å. The shortest Hg–Ga distance is 3.94 Å and Ga–Ga 3.94 Å.", "Formation energy: −0.604 eV per atom, from solid Hg (space group R-3m), α-Ga (space group Cmce) and trigonal Se (space group P3_121).", "Magnetism: no moments survive from a start with parallel spins.", "Band gap (r²SCAN+D3): 1.44 eV, direct, at Γ."]}, "run_times": {"this_calculation": ["r²SCAN+D3 single point, 2 runs (7 atoms): 12 s (4×4×4 k-mesh, spin-polarised) and 14 s (245 k-points) on 4 vCPUs (Intel Xeon).", "r²SCAN+D3 relaxation (7 atoms, 4×4×4 k-mesh, 5 steps): 13 s on 4 vCPUs (Intel Xeon).", "r²SCAN+D3 single point with band energies, 2 runs (7 atoms, 4×4×4 k-mesh): 7 s (bands at 3 k-points) and 16 s (bands at 62 k-points) on 4 vCPUs (Intel Xeon).", "s-dftd3, D3 dispersion energies at several volumes (7 atoms): 1 s on 4 vCPUs (AMD EPYC).", "Together these used 4.2 vCPU-minutes."]}}